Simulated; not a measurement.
{"formula": "Ba2B10O17", "space_group": "P-1", "property": "an insulator's band gap by Slater's half-occupation idea, a semilocal stand-in for GW", "method": {"name": "the DFT-1/2 method, starting from the crystal as relaxed in r²SCAN", "program": "VASP 6.6.1; Quantum ESPRESSO 7.5 for the free atoms' tabulated potentials", "run_in": "PBEsol-1/2", "in_general": "Ferreira, Marques and Teles's method (2008) adds to PBEsol the change in an atom's potential on losing half an electron, cut off to give the widest gap. It is self-consistent, without spin–orbit coupling. Against Tran and Blaha's measured gaps (2017), ours average 0.3 eV too wide for 32 semiconductors (at worst 1.0), and too narrow for five wide-gap oxides (0.5), seven wide-gap halides (1.0), and copper(I) oxide and halides (0.9). Quantum ESPRESSO's atomic code gives that change in the potential, and VASP the levels. Our own scripts trim the change, add it to the PAW data, choose the shells and radii, and find the band edges.", "caveats": ["Its base functional and its rule for d shells were kept here partly because the alternatives overshot measured gaps further, and this crystal may have been among those compared."]}, "structure": {"cell": {"a": 6.732, "b": 9.926, "c": 10.116, "alpha": 76.09, "beta": 82.74, "gamma": 72.88}, "sites": [["Ba", "2i", 0.2279, 0.4775, 0.2097], ["Ba", "2i", 0.2477, 0.0219, 0.278], ["B", "2i", 0.0142, 0.7686, 0.4742], ["B", "2i", 0.1356, 0.2497, 0.9798], ["B", "2i", 0.2164, 0.7069, 0.8839], ["B", "2i", 0.2365, 0.5045, 0.5308], ["B", "2i", 0.247, 0.1071, 0.6979], ["B", "2i", 0.2698, 0.9905, 0.9532], ["B", "2i", 0.2727, 0.7991, 0.6299], ["B", "2i", 0.3008, 0.3894, 0.7828], ["B", "2i", 0.3577, 0.2436, 0.4765], ["B", "2i", 0.5038, 0.729, 0.0108], ["O", "2i", 0.0509, 0.1337, 0.6602], ["O", "2i", 0.0706, 0.6654, 0.9774], ["O", "2i", 0.1343, 0.0976, 0.0087], ["O", "2i", 0.121, 0.6242, 0.4482], ["O", "2i", 0.1603, 0.3117, 0.8327], ["O", "2i", 0.1564, 0.7767, 0.7538], ["O", "2i", 0.1668, 0.2311, 0.4301], ["O", "2i", 0.1674, 0.8293, 0.5153], ["O", "2i", 0.2491, 0.498, 0.6675], ["O", "2i", 0.2949, 0.2629, 0.0552], ["O", "2i", 0.3216, 0.0087, 0.8155], ["O", "2i", 0.3642, 0.8659, 0.0396], ["O", "2i", 0.3462, 0.3953, 0.4693], ["O", "2i", 0.3976, 0.1577, 0.6145], ["O", "2i", 0.4157, 0.6702, 0.9194], ["O", "2i", 0.4742, 0.8022, 0.6258], ["O", "2i", 0.469, 0.374, 0.8519]], "relaxed_in": "r²SCAN", "starting_structure": "a measured one from the Crystallography Open Database"}, "values": {"band_gap_in_PBEsol-1/2_in_eV": 8.18, "excess_of_the_least_direct_gap_over_the_band_gap_in_PBEsol-1/2_in_eV": 0.02}, "notes_on_the_results": {"notes": ["Band gap in PBEsol-1/2, by VASP, on the structure that r²SCAN gave: 8.18 eV, indirect, from a point near k = (0.47, 0.05, 0.17) to the zone-boundary point k = (0, 0, 0.5). The least direct gap is 8.21 eV, at a point near k = (0.36, −0.01, 0.11). Here k is in the reciprocal axes of the conventional cell.", "In plain PBEsol, the valence top's projection on the atoms' orbitals is 98% O p. Half an electron was taken from O 2p.", "The radius was scanned on a coarser k-mesh, where plain PBEsol gives a gap of 5.73 eV. With O 2p's potential cut off at 1.06, 1.24 and 1.45 Å, the gap is 7.76, 8.16 and 8.07 eV, so 1.30 Å was taken, at the peak of a curve through those.", "With the correction, the projection is 98% O p at the valence top, and 66% B p and 20% O p at the conduction bottom.", "Band gap in r²SCAN itself, by our DFT code in the ground state: 6.47 eV, indirect, from the zone-boundary point k = (0.5, 0, 0) to Γ."]}, "run_times": {"this_calculation": ["VASP, PBEsol-1/2 ground state and band-edge search, with the coarser runs that choose the correction (58 atoms, 18 k-points): 61 min on 16 vCPUs (AMD EPYC)."]}}